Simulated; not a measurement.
{"formula": "SrCuSi3", "space_group": "I4mm", "property": "optical response and colour of a metal", "method": {"name": "r²SCAN", "program": "dft", "known_error": "In our tests on 21 metals, its reflectance near 633 nm missed the measured one by 4 percentage points in the median, but by 19 to 28 in copper, TiN and AuAl₂, and in an earlier test by 38 in VN."}, "notes": ["The spectrum is that of independent particles, without local fields or spin–orbit coupling. The free electrons' damping isn't calculated, but taken as 0.1 eV. The transitions between bands are smeared by 0.1 eV, and their lifetimes, which would smooth peaks and dips, are left out.", "A reflectance is a flat surface's at normal incidence, and the colour is that of its mirror reflection in daylight. They and ε are means over polarisations. The film is free-standing and has that mean ε, and the sunlight is AM1.5G. The sphere is far smaller than the wavelength, and a value for a range is a mean over photon energy.", "r²SCAN puts the filled d bands of Cu too high, so any transitions from them begin too low, in a true metal by some tenths of an eV.", "The lowest plasmon is taken as the first energy at which ε₁ rises through zero with an ε₂ under 2, or under 5 if that zero is sharp. The strongest peak of energy loss can lie far higher. Over 8 eV ε₁ often grazes zero, so the plasmon can be many eV wide, and another zero could have counted. Its energy hasn't been tested against measurement."], "values": {"unscreened_plasma_energy_of_free_electrons_eV": 5.36, "least_unscreened_plasma_energy_over_polarisations_eV": 2.33, "polarisation_of_plasmon_and_onset": "across c", "lowest_plasmon_eV": 14.89, "interband_onset_eV": null, "reflectance_percent": {"450 nm": 57, "550 nm": 57, "633 nm": 53, "650 nm": 54}, "permittivity_at_633_nm": {"ε1": 4.1, "ε2": 20}, "interband_ε2": {"0.5 eV": 35, "0.75 eV": 19, "1 eV": 15, "1.25 eV": 17, "1.5 eV": 21, "2 eV": 20, "3 eV": 18, "5 eV": 8.0}, "colour_CIELAB": {"L*": 80, "a*": -3, "b*": -2, "C*": 3}, "sunlight_absorbed_by_an_opaque_piece_percent": 42, "daylight_through_a_10_nm_film_percent": 19, "width_of_hyperbolic_range_eV": 0.05, "absorption_of_a_small_sphere_in_water_um2_per_um3": {"400 to 700 nm": 10, "700 to 1350 nm": 4.6}, "mean_interband_ε2_from_800_to_2500_nm": 20}, "structure": {"cell": {"a": 4.266, "c": 9.842}, "sites": [["Sr", "2a", 0, 0, 0], ["Cu", "2a", 0, 0, 0.3648], ["Si", "2a", 0, 0, 0.6132], ["Si", "4b", 0, 0.5, 0.2487]], "relaxed_in": "r²SCAN", "starting_structure": "a calculated one from the Open Quantum Materials Database"}, "ground_state": {"method": "r²SCAN", "program": "dft", "energy_above_hull_meV_per_atom": 70, "magnetic_order": "none"}, "notes_on_the_results": {"notes": ["The free electrons' plasma energy is 5.36 eV (6.3 across c and 2.3 along c). The plasmon is given for light polarised across c, where the crystal conducts best. That polarisation's ε₁ first rises through zero at 1.37 eV, but with an ε₂ of 26 that is too damped to count as a plasmon. The lowest zero that is sharp, or has little loss, is the plasmon at 14.89 eV.", "Up to 8 eV, the mean ε₂ of the transitions between bands has a local peak of 26 at 2.3 eV. For light polarised across c, the ε₂ of the transitions between bands is already over 1 at 0.3 eV, the lowest energy that is looked at, so no onset is given. A clear window, in which it stays under 1 just above the plasmon, is looked for only where the plasmon lies under 5 eV.", "At 633 nm, by axis, ε is −2.3 + 25i across c and 17 + 11i along c. Depending on the polarisation, it reflects 59% across c and 42% along c, a contrast of 17 points.", "The absorption of a small sphere of it in water has no strong, clear peak between 0.5 and 5 eV, but rises to 71 μm² per μm³ by 5 eV. The sphere's plasmon needs ε₁ near −3.5 and a small ε₂.", "From 0.93 eV to 0.98 eV the crystal is hyperbolic: ε₁ is negative for one polarisation and positive for another, and in both larger in size than ε₂. The loss matters least at 0.96 eV, where ε is −25 + 23i across c and 11 + 10i along c. Its lower end is set by the positive ε₁, and just beyond it ε is 10 + 10i along c. Its upper end is set by the negative ε₁, and just beyond it ε is −22 + 23i across c."]}, "run_times": {"this_property": ["r²SCAN single point with independent-particle optics (5 atoms, 600 k-points, 53 bands, k·p interpolation between the k-points): 28 s on 4 vCPUs (Intel Xeon)."]}}